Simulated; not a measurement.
{"formula": "MgIn2S4", "space_group": "Fd-3m", "property": "phonon spectrum", "method": {"name": "harmonic phonons by finite displacements in r²SCAN", "program": "The DFT code for the forces and phonopy 4.13 for the interpolation, with our own scripts for the force constants and sums", "known_error": "In our tests of r²SCAN on insulators without moments, the highest optical frequency at Γ, without any longitudinal shift, was typically 1.3% from the measured one (91 crystals) and the entropy at 298 K 1.2% (62), with nine in ten within about 6 and 4%, but one soft polar mode was 30% too low."}, "notes": ["The force constants are from frozen waves at 3 distinct wavevectors, on a superlattice that is at least 15 Å across.", "The LO–TO splitting is from Born charges and ε∞ found by perturbation theory with r²SCAN.", "The optical frequencies at Γ are without the shift of the longitudinal modes.", "The sums over the modes are given whether or not the crystal survives to each temperature, and leave out anharmonicity and thermal expansion.", "An instability between the calculated wavevectors could be missed, as could a weak one to a uniform strain.", "The Debye temperature is that of a Debye spectrum with the same mean frequency, and can lie far from the usual one, which rests on the sound waves.", "The dispersion's lines are in the reciprocal axes of the conventional cell, and run from Γ up to the wave that doubles the primitive cell. A point with * is interpolated, which is least sure for the lowest branches, and can make a real mode imaginary. At ζ = 0 the longitudinal modes have their shift for that direction.", "The remaining notes are on the crystal's structure and ground state.", "The gap in r²SCAN is typically 20 to 30% too narrow, by our tests."], "caution": "The crystal's structure or ground state is in some doubt; see the notes after the results.", "values": {"has_imaginary_modes": false, "highest_frequency_cm-1": 386, "optical_frequencies_at_gamma_cm-1": [56, 56, 56, 86, 86, 100, 100, 100, 174, 174, 174, 174, 174, 174, 181, 181, 190, 210, 210, 210, 228, 228, 228, 242, 242, 242, 270, 270, 270, 277, 277, 325, 325, 325, 326, 326, 326, 348, 354], "highest_longitudinal_frequency_at_gamma_cm-1": 376, "frequencies_at_zone_boundary_cm-1": {"L": [45, 45, 53, 66, 66, 78, 78, 105, 105, 116, 121, 143, 176, 176, 196, 200, 200, 200, 200, 205, 212, 212, 215, 222, 230, 230, 231, 231, 256, 261, 261, 272, 276, 276, 322, 322, 323, 324, 324, 335, 370, 386], "X": [55, 55, 76, 76, 77, 77, 98, 98, 103, 103, 137, 137, 171, 171, 178, 178, 202, 202, 212, 212, 212, 212, 225, 225, 233, 233, 246, 246, 258, 258, 270, 270, 274, 274, 317, 317, 319, 319, 324, 324, 382, 382]}, "dispersion_cm-1": {"(ζ, 0, 0)": {"ζ = 0": [0, 0, 0, 56, 56, 56, 86, 86, 100, 100, 100, 174, 174, 174, 174, 174, 174, 181, 181, 190, 210, 210, 228, 228, 228, 238, 242, 242, 263, 270, 270, 270, 277, 277, 325, 325, 326, 326, 326, 348, 354, 376], "ζ = 1/2*": [43, 43, 61, 61, 63, 70, 84, 85, 105, 105, 112, 165, 172, 172, 175, 180, 193, 193, 206, 207, 215, 215, 218, 227, 227, 230, 230, 238, 260, 268, 272, 272, 272, 273, 318, 323, 323, 324, 324, 340, 365, 383], "ζ = 1": [55, 55, 76, 76, 77, 77, 98, 98, 103, 103, 137, 137, 171, 171, 178, 178, 202, 202, 212, 212, 212, 212, 225, 225, 233, 233, 246, 246, 258, 258, 270, 270, 274, 274, 317, 317, 319, 319, 324, 324, 382, 382]}, "(ζ, ζ, 0)": {"ζ = 0": [0, 0, 0, 56, 56, 56, 86, 86, 100, 100, 100, 174, 174, 174, 174, 174, 174, 181, 181, 190, 210, 210, 228, 228, 228, 238, 242, 242, 263, 270, 270, 270, 277, 277, 325, 325, 326, 326, 326, 348, 354, 376], "ζ = 1/2*": [40, 60, 63, 64, 67, 80, 80, 102, 102, 110, 118, 145, 179, 187, 191, 193, 195, 197, 201, 204, 210, 212, 217, 219, 225, 227, 236, 241, 260, 261, 269, 269, 274, 276, 316, 322, 323, 324, 326, 337, 370, 383], "ζ = 1": [55, 55, 76, 76, 77, 77, 98, 98, 103, 103, 137, 137, 171, 171, 178, 178, 202, 202, 212, 212, 212, 212, 225, 225, 233, 233, 246, 246, 258, 258, 270, 270, 274, 274, 317, 317, 319, 319, 324, 324, 382, 382]}, "(ζ, ζ, ζ)": {"ζ = 0": [0, 0, 0, 56, 56, 56, 86, 86, 100, 100, 100, 174, 174, 174, 174, 174, 174, 181, 181, 190, 210, 210, 228, 228, 228, 238, 242, 242, 263, 270, 270, 270, 277, 277, 325, 325, 326, 326, 326, 348, 354, 376], "ζ = 1/4*": [29, 29, 54, 61, 61, 72, 83, 83, 102, 102, 113, 163, 176, 176, 182, 182, 183, 196, 196, 200, 209, 209, 223, 225, 228, 228, 236, 236, 264, 266, 266, 270, 276, 276, 320, 324, 324, 325, 325, 345, 361, 382], "ζ = 1/2": [45, 45, 53, 66, 66, 78, 78, 105, 105, 116, 121, 143, 176, 176, 196, 200, 200, 200, 200, 205, 212, 212, 215, 222, 230, 230, 231, 231, 256, 261, 261, 272, 276, 276, 322, 322, 323, 324, 324, 335, 370, 386]}}, "density_of_states": {"bin_width_cm-1": 20, "percent_of_modes": [0, 1, 5, 9, 4, 7, 2, 1, 4, 9, 14, 9, 4, 13, 0, 3, 11, 1, 2, 2]}, "mean_frequency_cm-1": 206, "mean_frequency_by_element_cm-1": {"Mg": 245, "In": 118, "S": 241}, "debye_temperature_of_the_mean_frequency_K": 396, "widest_gap_cm-1": 38, "branch_groups": [{"branches": 34, "range_cm-1": [0, 277], "kinetic_energy_percent": {"S": 54, "In": 35, "Mg": 11}}, {"branches": 8, "range_cm-1": [315, 386], "kinetic_energy_percent": {"S": 71, "Mg": 27}}], "zero_point_energy_meV_per_atom": 38.4, "vibrational_free_energy_meV_per_atom": {"50 K": 38, "100 K": 35, "200 K": 19, "298 K": -7, "600 K": -128, "1000 K": -348}, "vibrational_entropy_J_per_K_mol_atoms": {"50 K": 3.0, "100 K": 9.2, "200 K": 21.0, "298 K": 29.6, "600 K": 46.2, "1000 K": 58.7}, "isochoric_heat_capacity_J_per_K_mol_atoms": {"50 K": 5.4, "100 K": 13.0, "200 K": 20.4, "298 K": 22.7, "600 K": 24.3, "1000 K": 24.7}, "isochoric_specific_heat_at_298_K_J_per_g_K": 0.415, "mean_on_site_force_constant_N_per_m": {"Mg": 95, "In": 126, "S": 120}, "rms_displacement_along_one_axis_at_298_K_Å": {"Mg": 0.103, "In": 0.103, "S": 0.095}, "rms_displacement_along_one_axis_at_0_K_Å": {"Mg": 0.058, "In": 0.041, "S": 0.051}}, "structure": {"origin_choice": 2, "cell": {"a": 10.8}, "sites": [["Mg", "8a", 0.125, 0.125, 0.125], ["In", "16d", 0.5, 0.5, 0.5], ["S", "32e", 0.257, 0.257, 0.257]], "relaxed_in": "r²SCAN", "starting_structure": "a calculated one from the Materials Project"}, "ground_state": {"method": "r²SCAN", "program": "dft", "energy_above_hull_meV_per_atom": 0, "magnetic_order": "none"}, "notes_on_the_results": {"notes": ["The zone's boundary is listed only where a wave doubles the cell. The softest mode there has 72% of its kinetic energy on In and 26% on S, and moves the atoms mostly across the wavevector.", "The remaining notes are on the crystal's structure and ground state.", "Only estimates put some other structures of this formula higher, so one may still be lower. They rest partly on a stored DFT result in the DFT code's r²SCAN+rVV10, shifted by a fit to the scale of the DFT code's r²SCAN, and partly on a structure that a learned potential relaxed, and DFT didn't."]}, "run_times": {"this_property": ["r²SCAN single point, 5 runs (14 atoms, 4×4×4 k-mesh): 11 to 38 s each on 4 vCPUs (AMD EPYC), summing to 2.3 min.", "r²SCAN single point, 10 runs (28 atoms, 32 k-points): 18 to 23 s each on 16 vCPUs (AMD EPYC), summing to 3.3 min.", "r²SCAN DFPT permittivity and Born charges with their ground state (14 atoms, 4×4×4 k-mesh, further k-points of its own for the field's response): 12 s on 16 vCPUs (AMD EPYC).", "phonopy, phonon spectrum and thermal properties from given force constants (14 atoms): 4 s on 4 vCPUs (AMD EPYC).", "phonopy, phonon density of states from given force constants (14 atoms): 3 s on 4 vCPUs (AMD EPYC).", "phonopy, phonon dispersion from given force constants (14 atoms): 2 s on 4 vCPUs (AMD EPYC).", "Together these used 65 vCPU-minutes."]}}